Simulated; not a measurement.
{"guest": "Mg", "face": "NiSi(010)", "about": "Mg in place of Ni, from the face inwards. That bears on whether it gathers at the face of a growing film of NiSi, or is buried in it. The face was cut from the crystal with a = 5.16, b = 3.36, c = 5.60 Å, with Ni and Si outermost.", "method": "Plane-wave PAW DFT in VASP 6.6.1, with its usual datasets at 450 eV. rev-vdW-DF2 made the structures, from the proposals of the learned potential PET-MAD. RPBE, BEEF-vdW and r²SCAN+rVV10 are single points on those, with all lengths scaled to each one's own lattice. The face is an ideal one, in a small cell with no other defect, and energies are electronic unless they say otherwise. The slab is Ni28Si28, 10.0 Å thick with its lowest 16 atoms held, in a cell of 0.58 nm² by 23.6 Å. Its k-mesh is 3×3 for structures and 5×5 for energies, which are extrapolated from a Gaussian smearing of 0.2 eV, and have a dipole correction. The slab's runs have no spin, and each state was tested for a magnet from one start in rev-vdW-DF2. Against rev-vdW-DF2's, lengths are +1.0% in RPBE, +0.5% in BEEF-vdW, -0.8% in r²SCAN+rVV10. The guest is counted from solid Mg, and the atom that it replaces from ferromagnetic solid Ni, which needn't be in equilibrium with this compound.", "search": "One Ni atom was replaced in each of 4 of its planes. At each site, PET-MAD relaxed 32 starts up to 1.5 Å off the site, and DFT the lowest one or two that stayed within 2.4 Å of it and left the other atoms on theirs. Any structure in which whole planes of the film had slid was set aside, even if lower, since these values are for the unfaulted film. The guest may be lower between the atoms, on top of the face, or where a neighbour has filled the site, none of which is sought here, and nor is any barrier.", "known_errors": ["Our check against measurements, mostly quoted ones, had only lone atoms in pure metals, with no halogen and only two on a lattice site. It added the interstitials' zero-point energies. For the deepest H's energy against the enthalpy of solution in the bulk, in 14 cases (H), rev-vdW-DF2 was off by a mean 0.11 eV (24% of their mean size), and by 21% in the changes between them, which met our mark. The first figure is 42% in RPBE, 52% in BEEF-vdW and 23% in r²SCAN+rVV10. For the face's state against the deepest, beside the enthalpy of segregation, in 15 cases (C, S, Si and H), rev-vdW-DF2 was off by a mean 0.29 eV (23% of their mean size), and by 56% in the changes between them, which missed our mark. The first figure is 25% in RPBE, 25% in BEEF-vdW and 30% in r²SCAN+rVV10. Those on a lattice site were off by 0.70 eV (50%) and 0.75 eV (79%), against measurements that we had marked beforehand as weak.", "In random samples, the differences between a case's states and tops moved by a mean 0.01 eV (1% of their mean size) and at most 0.10 eV, in 174 cases, with two more k-points each way in rev-vdW-DF2. Lone atoms' formation energies then moved by a mean 0.01 eV (1% of their mean size) and at most 0.14 eV, in 171 cases. The Bader charges' grid wasn't tested.", "Our DFT code, a second code with its own datasets, differed on the energies between states and tops by a mean 0.02 eV (1% of their mean size) and at most 0.14 eV, in 122 cases, and in r²SCAN+rVV10 by a mean 0.02 eV (1% of their mean size) and at most 0.15 eV, in 122 cases. It didn't repeat the formation energies.", "On lattice sites, a larger slab moved those differences in rev-vdW-DF2 by a mean 0.11 eV (13% of their mean size) and at most 0.53 eV, in 18 cases, and the formation energies by a mean 0.09 eV (5% of their mean size) and at most 0.59 eV, in 20 cases.", "Between the atoms, a larger slab moved those differences in rev-vdW-DF2 by a mean 0.08 eV (4% of their mean size) and at most 0.37 eV, in 9 cases, and the formation energies by a mean 0.05 eV (4% of their mean size) and at most 0.20 eV, in 9 cases.", "With three times the starts, on the same potential, 1 of 119 states and 1 of 15 tops were new or over 0.05 eV lower."], "sites": [{"site_under_the_outermost_atoms_Å": 0.1, "the_guest_lies": "in the site", "formation_energy_eV": {"rev-vdW-DF2": 0.04, "RPBE": 0.26, "BEEF-vdW": 0.19, "r²SCAN+rVV10": 0.01, "range": "0.25 eV, 200% of their mean size", "signs": "too near zero to tell"}, "energy_over_that_at_5.0_Å_eV": {"rev-vdW-DF2": -2.43, "RPBE": -2.2, "BEEF-vdW": -2.26, "r²SCAN+rVV10": -2.7, "range": "0.50 eV, 21% of their mean size", "signs": "agree"}, "in_rev-vdW-DF2": {"move_off_the_site_Å": 0.76, "height_over_the_clean_face's_outermost_atoms_Å": 0.65, "nearest_neighbours_Å": {"Ni": [2.6, 2.81, 3.13], "Si": [2.66, 2.78, 2.82, 2.83]}, "bader_charge_e": 1.39, "largest_move_of_a_film_atom_Å": 0.64, "it_and_its_neighbours_Å": "Mg 0.00 0.00 0.65; Ni -1.12 -2.23 -0.07; Si 0.19 2.60 0.11; Si -1.43 -0.65 -1.65; Ni 2.23 1.53 -0.10; Si 1.67 -0.02 -1.61; Si 1.20 -2.52 0.23; Ni -1.47 1.66 -1.55"}}, {"site_under_the_outermost_atoms_Å": 1.6, "outcome": "No minimum was found with the guest on that site. DFT's starts ended 2 with one of the film's atoms moved by over 1.5 Å."}, {"site_under_the_outermost_atoms_Å": 3.3, "the_guest_lies": "in the site", "formation_energy_eV": {"rev-vdW-DF2": 2.37, "RPBE": 2.35, "BEEF-vdW": 2.35, "r²SCAN+rVV10": 2.58, "range": "0.23 eV, 10% of their mean size", "signs": "agree"}, "energy_over_that_at_5.0_Å_eV": {"rev-vdW-DF2": -0.11, "RPBE": -0.11, "BEEF-vdW": -0.09, "r²SCAN+rVV10": -0.13, "range": "0.04 eV, 36% of their mean size", "signs": "agree"}, "in_rev-vdW-DF2": {"move_off_the_site_Å": 0.25, "height_over_the_clean_face's_outermost_atoms_Å": -3.16, "nearest_neighbours_Å": {"Si": [2.47, 2.54, 2.55, 2.6, 2.6, 2.65], "Ni": [2.59, 2.62, 2.68, 2.75]}, "bader_charge_e": 1.49, "largest_move_of_a_film_atom_Å": 0.36, "it_and_its_neighbours_Å": "Mg 0.00 0.00 -3.16; Si 2.44 0.38 -3.24; Si -0.80 -1.56 -1.33; Si -0.75 -1.52 -5.07; Ni -2.26 -1.27 -3.25; Si -0.37 1.82 -4.98; Si -0.32 1.91 -1.42; Ni 1.63 -1.26 -1.53; Si -2.43 1.05 -3.27; Ni 1.58 -1.22 -4.94; Ni 1.19 2.48 -3.25"}}, {"site_under_the_outermost_atoms_Å": 5.0, "the_guest_lies": "in the site", "formation_energy_eV": {"rev-vdW-DF2": 2.48, "RPBE": 2.46, "BEEF-vdW": 2.45, "r²SCAN+rVV10": 2.71, "range": "0.26 eV, 10% of their mean size", "signs": "agree"}, "in_rev-vdW-DF2": {"move_off_the_site_Å": 0.18, "height_over_the_clean_face's_outermost_atoms_Å": -4.89, "nearest_neighbours_Å": {"Si": [2.47, 2.53, 2.53, 2.58, 2.6, 2.63], "Ni": [2.6, 2.62, 2.65, 2.71]}, "bader_charge_e": 1.49, "largest_move_of_a_film_atom_Å": 0.29, "it_and_its_neighbours_Å": "Mg 0.00 0.00 -4.89; Si -2.44 -0.36 -4.91; Si 0.73 1.54 -6.76; Si 0.78 1.56 -3.05; Si 0.37 -1.83 -3.12; Si 0.38 -1.80 -6.72; Ni 2.26 1.29 -4.92; Ni -1.59 1.25 -3.23; Si 2.42 -1.03 -4.92; Ni -1.59 1.25 -6.60; Ni -1.18 -2.44 -4.92"}}], "doubts": ["Some of these results are doubtful; see the notes after them."], "notes_on_the_results": {"doubts": ["The state at 0.1 Å isn't the lowest that was found. A structure with one of the film's atoms moved by over 1.5 Å lies 0.14 eV lower, in rev-vdW-DF2 on the structures' mesh, and such structures weren't sought for themselves."]}, "run_times": ["rev-vdW-DF2 single points on a crystal at several volumes in VASP, 3 runs (1 to 8 atoms): 356 to 1,259 s each on 16 vCPUs (AMD EPYC).", "RPBE single points on a crystal at several volumes in VASP, 3 runs (1 to 8 atoms): 32 to 200 s each on 16 vCPUs (AMD EPYC).", "BEEF-vdW single points on a crystal at several volumes in VASP, 3 runs (1 to 8 atoms): 380 to 592 s each on 16 vCPUs (AMD EPYC).", "r²SCAN+rVV10 single points on a crystal at several volumes in VASP, 3 runs (1 to 8 atoms): 106 to 719 s each on 16 vCPUs (AMD EPYC).", "a search with the learned potential PET-MAD, 5 runs (56 atoms): 37 to 96 s each on 16 vCPUs (AMD EPYC, Intel Xeon).", "rev-vdW-DF2 relaxation of a slab in VASP, with the learned potential PET-MAD choosing the steps, 9 runs (56 atoms): 355 to 1,918 s each on 16 vCPUs (AMD EPYC, Intel Xeon).", "rev-vdW-DF2 single point on a slab in VASP, with Bader's charges by critic2, 4 runs (56 atoms): 396 to 623 s each on 16 vCPUs (AMD EPYC).", "RPBE, BEEF-vdW and r²SCAN+rVV10 single points on a slab in VASP, 4 runs (56 atoms): 1,773 to 2,965 s each on 16 vCPUs (AMD EPYC, Intel Xeon).", "rev-vdW-DF2 test for spin in VASP, 4 runs (56 atoms): 1,208 to 3,319 s each on 16 vCPUs (AMD EPYC, Intel Xeon)."]}